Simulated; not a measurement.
{"formula": "TaSBr", "space_group": "F-43m", "property": "magnetic ground state among collinear orders", "method": {"name": "r²SCAN", "program": "dft", "known_error": "On insulators without a U in our tests, it told rightly whether a magnet has a net moment or is an antiferromagnet in 124 of 135, missed measured ordered moments by 0.4 μB on average, and gave an order to 9 of 22 that really have none. Its competing phases and elements may have used any of our builds. Put on one zero, their energies agreed within 0.13 meV per atom in nine of ten, but about one magnetic run in fifty ended in another state."}, "notes": ["The moments are spins alone, and a site's is that within a sphere whose radius is about 0.4 of its atom's shortest bond. That holds only a third to three quarters of a 4d or 5d ion's spin.", "The values with spin–orbit coupling rest on a further run, with no atom moved and the spins started along c. All the others leave it out.", "The magnetic orders were compared without spin–orbit coupling, which is strong on Ta, and can change which is lowest."], "caution": "Some of these results are doubtful; see the notes after them.", "structure": {"cell": {"a": 10.283}, "sites": [["Ta", "16e", 0.0998, 0.0998, 0.0998], ["S", "16e", 0.8701, 0.8701, 0.8701], ["Br", "16e", 0.371, 0.371, 0.371]], "relaxed_in": "r²SCAN", "starting_structure": "a calculated one, made by putting other elements into a structure from the Materials Project or the Crystallography Open Database and relaxing it with the learned potential PET-OMat"}, "values": {"magnetic_order": "ferromagnetic", "kind_of_order_is_decided_in_this_method": false, "net_moment_μB_per_formula_unit": 0.5, "magnetisation_T": 0.086, "site_moments_μB": {"Ta": [0.32, 0.1]}, "with_spin_orbit": {"sizes_of_spin_moments_μB": {"Ta": {"from": 0.09, "to": 0.31}}, "net_spin_moment_μB_per_formula_unit": 0.48}, "without_it_on_the_same_k_points": {"sizes_of_spin_moments_μB": {"Ta": {"from": 0.1, "to": 0.32}}, "net_spin_moment_μB_per_formula_unit": 0.5}, "list_of_orders": [{"order": "spins opposed in all of the Ta–Ta pairs at 6.23 Å", "energy_meV_per_magnetic_atom": -0.2}, {"order": "parallel spins", "energy_meV_per_magnetic_atom": 0}]}, "ground_state": {"method": "r²SCAN", "program": "dft", "energy_above_hull_meV_per_atom": 32}, "notes_on_the_results": {"notes": ["By their coarse meshes of k-points, the list's energies can be several meV off.", "The lowest orders that were compared lie within 1 meV per magnetic atom of each other, so in this method the crystal would order only below about 10 K, if at all, unless other pairs of spins couple more strongly.", "The magnetic order is undecided, since the lowest states are too close to rank with confidence. One of them has opposed spins and no net moment, and the values are for another.", "No state is clearly lower than this one, of those found from 19 collinear starts. The list's distances and energies, per magnetic atom, are from rougher runs with fewer k-points, on one structure close to the final one. With the two compared states relaxed and with the full k-points, the best other state lies 0.2 meV per magnetic atom lower. That is so slight that parallel spins are shown by convention. In the rougher runs, an opposed order at −0.2 meV per magnetic atom has a gap in r²SCAN that is 0.07 eV wider than parallel spins'. The atoms that count as magnetic here are 3/4 of the Ta.", "A distortion to a lower symmetry strains the crystal by up to 1.9% and shifts atoms by up to 0.09 Å, which is averaged out in the structure that is given. Before that averaging, 3/4 of Ta has 3 S (2 at 2.39 and 1 at 2.41 Å) and 1/4 has 3 S at 2.43 Å.", "Without a U, the gap in r²SCAN of a compound with moments on an open d shell can be several times too narrow."]}}